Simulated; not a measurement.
{"formula": "Ba2Cu3O5", "space_group": "Cmmm", "property": "relaxed structure and formation energy", "method": {"name": "r²SCAN", "program": "dft", "known_error": "On oxides and halides in our tests, it missed measured formation enthalpies by 0.07 eV per atom and volumes by 1% on average. Its competing phases and elements may have used any of our builds. Put on one zero, their energies agreed within 0.13 meV per atom in nine of ten, but about one magnetic run in fifty ended in another state."}, "notes": ["A learned potential took the relaxation's first steps, and DFT finished it. No distortion of lower symmetry was looked for, except any that an order of spins or orbitals brings, so the crystal may be unstable against one.", "The hull is built from a list of measured and predicted phases of these elements, in the same method. Most of those were relaxed by a learned potential and then loosely by DFT, which in a few left the potential's cell as it was.", "In our tests the cohesive energies of 22 transition metals missed by 0.4 eV per atom on average, and a compound carries its elements' errors in proportion.", "A label such as Cu1 counts that element's sites, in the structure's order.", "The formation energy is relative to bcc Ba, fcc Cu and O₂ molecules.", "Its gap is called direct or indirect in the zone of the magnetic cell, which is twice as large as the crystal's primitive cell and folds its bands.", "r²SCAN can choose the wrong magnetic order, or give one to a crystal that really has none."], "caution": "Some of these results are doubtful; see the notes after them.", "values": {"formation_energy_eV_per_atom": -1.616, "energy_above_hull_meV_per_atom": 29, "cohesive_energy_eV_per_atom": 4.61, "band_gap_eV": 0.56, "gap_is_direct": false, "least_direct_gap_eV": 0.87, "density_g_per_cm3": 6.06, "volume_Å3_per_atom": 14.94, "magnetic_order": "antiferromagnetic", "kind_of_order_is_decided_in_this_method": true, "net_moment_μB_per_formula_unit": 0.0, "dimensions_of_bonding": 3, "is_polar": false, "nearest_neighbours_Å": {"Cu–O": 1.88, "Ba–O": 2.77}, "neighbours": {"Ba": "8 O (6 at 2.77 and 2 at 2.79 Å) [distorted BaO₈ cube]", "Cu1": "4 O (2 at 1.95 and 2 at 1.99 Å) [CuO₄ square]", "Cu2": "4 O (1 at 1.88, 1 at 1.91 and 2 at 1.99 Å) [CuO₄ square, angles 86 to 94°]", "O1": "2 Cu at 1.99 Å (180° apart) and 4 Ba at 2.79 Å", "O2": "3 Cu (1 at 1.88 and 2 at 1.99 Å) and 2 Ba at 2.77 Å", "O3": "2 Cu at 1.91 and 1.95 Å (180° apart) and 4 Ba at 2.77 Å"}, "shortest_distances_of_other_pairs_Å": {"Cu–Cu": 2.83, "Ba–Cu": 3.33, "Ba–Ba": 3.86}, "lowest_mixture_of_other_formulas": [{"formula": "BaCuO2", "space_group": "Cmcm", "share_of_atoms": 0.8, "formation_energy_eV_per_atom": -1.864, "structure_is_from": "the Materials Project"}, {"formula": "CuO", "space_group": "C2/c", "share_of_atoms": 0.2, "formation_energy_eV_per_atom": -0.771, "structure_is_from": "the Materials Project"}], "energy_above_that_mixture_meV_per_atom": 29}, "structure": {"cell": {"a": 3.975, "b": 19.5, "c": 3.856}, "sites": [["Ba", "4i", 0, 0.1032, 0], ["Cu", "2c", 0.5, 0, 0.5], ["Cu", "4j", 0, 0.3017, 0.5], ["O", "2d", 0, 0, 0.5], ["O", "4j", 0, 0.2054, 0.5], ["O", "4j", 0, 0.3999, 0.5]], "relaxed_in": "r²SCAN", "before_relaxation": {"source": "a calculated one from the Alexandria database", "space_group": "Cmmm", "cell": {"a": 3.996, "b": 19.936, "c": 3.898}, "sites": [["Ba", "4i", 0, 0.1026, 0], ["Cu", "2c", 0.5, 0, 0.5], ["Cu", "4j", 0, 0.3024, 0.5], ["O", "2d", 0, 0, 0.5], ["O", "4j", 0, 0.207, 0.5], ["O", "4j", 0, 0.398, 0.5]]}}, "notes_on_the_results": {"notes": ["Through its 8 O, Ba shares faces with 2 Ba, edges with 3 Ba and 8 Cu, and corners with 6 Ba and 2 Cu. Through its 4 O, Cu1 shares edges with 8 Ba, and corners with 4 Cu (Cu–O–Cu 180°). Through its 4 O, Cu2 shares edges with 4 Ba and 2 Cu, and corners with 2 Ba and 3 Cu (Cu–O–Cu 172 to 180°).", "Learned potentials relaxed some other structures of this formula and put them higher, and DFT didn't calculate them, so one may still be lower. The nearest is in space group Immm, and is estimated to lie about 20 meV per atom higher.", "The relaxed crystal is itself among the listed phases, one built by analogy.", "Without a U, the gap in r²SCAN of a compound with moments on an open d shell can be several times too narrow."]}, "run_times": {"relaxation_and_ground_state": ["The learned potential PET-MAD, first guess at the structure, which DFT may not use (10 atoms): 11 s on 4 vCPUs (Intel Xeon).", "r²SCAN single point, 11 runs: from 10 s (10 atoms, 60 k-points, spin-polarised) to 35 s (20 atoms, 64 k-points, spin-polarised, light settings) on 4 vCPUs, summing to 3.5 min.", "r²SCAN single point, 9 runs (spin-polarised): from 9 s (20 atoms, 80 k-points, light settings) to 17 s (20 atoms, 120 k-points) on 16 vCPUs (AMD EPYC), summing to 1.8 min.", "r²SCAN relaxation, 2 runs (spin-polarised, 5 steps): 16 s (10 atoms, 240 k-points) and 17 s (20 atoms, 72 k-points) on 16 vCPUs (AMD EPYC).", "r²SCAN single point (10 atoms, 60 k-points, spin-polarised): 20 s on 4 vCPUs (Intel Xeon).", "r²SCAN relaxation (10 atoms, 240 k-points, spin-polarised, 6 steps): 13 s on 16 vCPUs (AMD EPYC).", "r²SCAN single point with band energies, 3 runs (20 atoms, 120 k-points, spin-polarised): from 19 s (bands at 15 k-points) to 38 s (bands at 118 k-points) on 16 vCPUs (AMD EPYC), summing to 79 s.", "Together these used 78 vCPU-minutes."]}}